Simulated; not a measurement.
{"material": "amorphous Si₄₆N₄₀H₁₄ at 2.864 g/cm³", "nominal_atomic_percent": {"H": 14.0, "N": 40.0, "Si": 46.0}, "how_its_cells_were_made": "Learned potentials (NEPs) cooled 6 melts of about 110 atoms (starting temperature 3900 to 4000 K) at 8.5 to 35 K/ps, at the stated density. Of several coolings of each, the amorphous one of lowest energy was annealed by the learned potential PET-MAD. The amorphous ones were 6 from NEP89. VASP, in r²SCAN+rVV10 without spin, then relaxed each glass's atoms at 0 K. Springs hindered gas molecules from forming while it was hot. The density is an input. So fast a quench leaves far more dangling bonds than a real film has, and the composition may really crystallise or unmix.", "cell": "Number 6 of 6. One cell's values scatter about the glass's.", "atoms_in_the_cell": {"H": 15, "N": 43, "Si": 50}, "structure": {"method": "A learned potential's quench, last relaxed in r²SCAN+rVV10 by our DFT code.", "cubic_cell_side_angstrom": 10.544, "positions_angstrom": {"H": [[0.31, 1.25, 5.11], [10.42, 1.6, 7.02], [2.81, 5.39, 4.14], [5.37, 6.57, 0.29], [9.4, 1.32, 8.86], [6.04, 5.44, 2.16], [3.03, 3.78, 5.51], [2.9, 1.86, 2.14], [7.07, 10.35, 6.24], [7.39, 8.04, 8.9], [0.52, 4.99, 4.56], [0.9, 0.52, 2.8], [3.53, 7.75, 3.56], [5.41, 8.46, 9.1], [1.36, 0.97, 8.34]], "N": [[3.08, 4.28, 8.36], [6.88, 0.81, 3.13], [8.12, 1.75, 5.36], [9.64, 9.44, 9.57], [8.29, 0.66, 0.73], [2.32, 8.92, 3.03], [8.53, 7.11, 2.68], [4.91, 1.88, 8.81], [7.46, 3.16, 1.7], [8.53, 5.76, 8.03], [10.04, 9.41, 1.66], [4.43, 5.7, 6.37], [8.52, 4.26, 3.97], [7.6, 5.48, 0.36], [7.47, 3.08, 8.76], [0.42, 1.28, 0.41], [2.22, 0.67, 8.8], [8.88, 6.79, 5.29], [6.46, 6.04, 4.22], [5.19, 4.02, 0.39], [6.63, 8.55, 5.01], [3.01, 10.49, 0.89], [8.95, 9.62, 4.22], [3.41, 6.76, 9.03], [9.42, 1.64, 2.91], [5.42, 1.46, 0.94], [4.33, 0.22, 3.36], [5.83, 5.36, 8.62], [6.88, 4.22, 6.23], [1.12, 9.07, 7.47], [9.59, 3.95, 6.38], [0.61, 3.16, 8.93], [4.25, 7.43, 4.2], [8.72, 8.99, 7.0], [9.98, 4.19, 1.63], [4.14, 8.1, 0.8], [1.55, 8.05, 0.27], [2.9, 2.56, 10.5], [0.65, 6.38, 8.74], [1.83, 5.09, 0.28], [7.23, 8.52, 0.64], [9.58, 7.06, 0.14], [7.1, 10.54, 8.92]], "Si": [[8.91, 4.17, 0.16], [8.15, 5.97, 3.96], [0.28, 3.03, 7.18], [4.04, 8.25, 9.59], [4.6, 0.13, 1.65], [7.97, 9.87, 10.25], [2.41, 3.65, 6.84], [8.12, 7.01, 0.97], [1.11, 5.93, 7.06], [9.93, 2.28, 9.85], [8.31, 8.47, 5.4], [5.89, 4.0, 1.97], [7.17, 9.12, 7.93], [3.92, 10.31, 6.35], [2.08, 1.08, 0.03], [7.04, 1.49, 1.56], [5.49, 1.25, 4.1], [9.86, 0.62, 1.53], [2.07, 3.8, 9.66], [1.66, 7.95, 6.16], [4.63, 3.4, 3.81], [3.59, 1.67, 7.68], [6.62, 1.2, 6.13], [9.49, 5.73, 6.58], [1.89, 6.55, 9.9], [10.06, 9.13, 7.97], [1.31, 1.26, 4.03], [1.45, 5.78, 3.72], [4.62, 2.54, 10.37], [1.1, 8.02, 3.94], [3.91, 7.28, 5.88], [2.93, 10.2, 4.16], [5.7, 8.65, 1.54], [9.65, 5.86, 9.38], [4.23, 5.52, 8.1], [1.11, 4.61, 1.79], [5.61, 4.97, 5.29], [5.57, 8.74, 6.38], [6.6, 1.67, 8.39], [5.87, 7.6, 3.75], [2.66, 8.85, 1.34], [7.21, 4.54, 7.94], [2.45, 2.98, 2.97], [2.66, 9.62, 8.17], [8.26, 3.45, 5.48], [8.94, 3.31, 2.64], [10.44, 8.5, 0.25], [8.39, 0.73, 3.99], [5.99, 5.39, 10.31], [9.6, 8.51, 3.06]]}}, "density": {"method": "It's an input.", "g_per_cm3": 2.86}, "pressure": {"method": "The static pressure at that density, in r²SCAN+rVV10 by our DFT code.", "known_error": "It was within 1.5 GPa of VASP's in 19 films. It depends on the quench, and isn't a prediction of a deposited film's stress.", "gpa": 5.2}, "thermal_conductivity": {"method": "Calculated by the harmonic theory of Allen and Feldman, in r²SCAN+rVV10 without spin, by our plane-wave PAW DFT code. That relaxed the cell's atoms again at its volume, to 0.003 eV/Å, and found its force constants by perturbation theory, at 500 eV and the k-point (¼, ¼, ¼). They were interpolated to 4×4×4 wavevectors, with the long-ranged forces of the Born charges. A mode's diffusivity sums its couplings to the others by the heat flux, and we gave that sum's delta function a Gaussian's standard deviation of 1.7 meV, which is four spacings of the lower half of the modes. The modes have Bose–Einstein statistics, and the structure is frozen at every temperature. Anharmonicity, the long free paths of sound waves, any electrons' heat and a film's interfaces are left out.", "known_error": "It failed its check, and can read far too low. For 17 films of silicon nitride, silicon and carbon at room temperature, it gave a median 0.7 of the measured value, and 0.4 to 1.0 for eight in ten. It told them apart no better than one constant does. Hydrogenated silicon came out at a third of the measured value, and a bulk diamond-like carbon at under a tenth. Three carbon films read 0.8 to 1.5 at room temperature, and 0.4 to 0.9 at 100 K.", "cautions": ["Some of these results are doubtful; see the notes after them."], "at_300_k_w_per_m_k": 1.13, "along_x_y_and_z_at_300_k_w_per_m_k": [1.13, 1.07, 1.18], "by_temperature_w_per_m_k": {"100 K": 0.45, "150 K": 0.703, "200 K": 0.89, "250 K": 1.03, "300 K": 1.13, "400 K": 1.26, "500 K": 1.33, "600 K": 1.38}, "notes_on_the_results": {"cautions": ["In this cell, halving or doubling the Gaussian changes the value at 100 K by 16%."]}}, "dielectric_response": {"method": "Perturbation theory in r²SCAN+rVV10 by our DFT code, on a shifted 2×2×2 mesh, with the ions' part from the harmonic modes at Γ. One soft mode can dominate that part in a cell.", "known_error": "These weren't checked against measurements, and defect levels in a quenched cell's gap can inflate them. In 16 cells the electronic constant was a median 7% above that of a method in VASP, and the static one 11%.", "electronic_dielectric_constant": 6.35, "static_dielectric_constant": 12.3, "mean_born_charges_e": {"H": -0.39, "N": -2.82, "Si": 2.54}}, "run_times": ["r²SCAN+rVV10 relaxation, perturbation theory with a field and Allen–Feldman sums in our DFT code (108 atoms): 668 s on 16 vCPUs (AMD EPYC)."]}